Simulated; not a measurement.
{"property": "migration barrier, by several methods", "host": "SrTiO3", "host_structure": "tetragonal", "defect": "interstitial Li", "charge": 1, "unpaired_electrons": 0, "definition": "The highest point of the lowest path that was found on which the guest can travel without end in at least one direction, counted from the defect's lowest form (a form is a relaxed local minimum), at a fixed charge and spin. As for diffusion in equilibrium, the path needn't pass through that form, though a guest that starts there has to get out of it first. The guest may take a host atom's site while that atom stays beside it (within 3.3 Å for the lowest form, unless the path has a lower one, and about 4.7 Å on the way, or 0.3 Å more in the larger cell). It leaves out the energy to form the defect, and any trapping at others. That path is r²SCAN's, for travel in all three dimensions, to within about 0.05 eV. Only this charge was tried. It needn't be the stable one at a given Fermi level.", "in_every_method": "The structures are r²SCAN's, in fixed supercells on the host's r²SCAN lattice, and the other methods' values are at those. A method shares the doubts of those that it builds on. There is no zero-point, thermal or spin–orbit term, and the two functionals have no added dispersion term. The values are for supercells with no spin polarisation, and a state with opposite moments on two parts of the defect can be lower. A charged cell has a uniform background, and no correction, which would nearly cancel in a barrier.", "check_against_measurements": "The only measured barriers of interstitials in oxides were of H, Li and He in TiO₂, SnO₂ and In₂O₃. The methods agreed far better with each other than with those. The search can miss a lower form or path, which no later method would mend, and a measured barrier can include trapping or be along a harder direction.", "methods": [{"method": "r²SCAN", "program": "dft", "how": "Plane-wave PAW DFT, on the host's r²SCAN lattice, with the supercell fixed and all atoms free. Forms were relaxed from many starts and joined by climbing-image elastic bands, in r²SCAN at 420 eV, in 80 sites with one mean-value k-point. The search then went on from its low forms and hops in 270 sites with one mean-value k-point. In all it took 63 relaxations and 27 bands in r²SCAN. r²SCAN's barrier is from single points on the deciding structures, at 520 eV with 2×2×2 k-points. Those runs were made earlier, and aren't among the times below.", "known_error": "It missed 5 measured barriers in oxides by 0.42 eV on average (at worst 1.16 too low).", "barrier_eV": 0.72}, {"method": "HSE06", "program": "dft", "how": "r²SCAN's value, plus the change from r²SCAN to HSE06 in self-consistent single points, in 80 sites at 520 eV with one mean-value k-point.", "known_error": "It missed 5 measured barriers in oxides by 0.44 eV on average (at worst 1.17 too low).", "barrier_eV": 0.82}, {"method": "RPA+ on r²SCAN's orbitals", "program": "dft", "how": "r²SCAN's value, plus the change from r²SCAN to exact exchange with random-phase correlation and a local short-range correction, evaluated once on r²SCAN's orbitals. That is for the whole cell of 80 sites at 500 eV, without the cores' correlation, at the one k-point (½, ½, 0).", "known_error": "It missed 5 measured barriers in oxides by 0.47 eV on average (at worst 1.16 too low). Another k-point moved its change by up to 0.24 eV in a test with a small gap, and by 0.03 or less in four others.", "barrier_eV": 0.73, "each_run_with_its_scf": ["20.7 minutes on 32 vCPUs, with 20 GiB", "18.4 minutes on 32 vCPUs, with 20 GiB"]}, {"method": "RPA+ on HSE06's orbitals", "program": "dft", "how": "HSE06's value, plus the change from HSE06 to exact exchange with random-phase correlation and a local short-range correction, evaluated once on HSE06's orbitals. That is for the whole cell of 80 sites at 500 eV, without the cores' correlation, at the one k-point (½, ½, 0).", "known_error": "It missed 5 measured barriers in oxides by 0.47 eV on average (at worst 1.16 too low). Other k-points moved its change by up to 0.05 eV in five hops in Si and Ge.", "barrier_eV": 0.78, "each_run_with_its_scf": ["22.7 minutes on 32 vCPUs, with 28 GiB", "20.2 minutes on 32 vCPUs, with 28 GiB"]}, {"method": "CCSD(T) embedded in RPA+", "program": "dft", "how": "The value in RPA+ on HSE06's orbitals, plus the change when coupled cluster with singles, doubles and perturbative triples replaces it for 58 electrons on and around 1 Li, 6 O and 1 Sr, in the same cell and at the same k-point. It keeps about 8 to 11 virtual natural orbitals for each occupied one, with an MP2 correction for more. The rest of the crystal stays in RPA+.", "known_error": "It missed 5 measured barriers in oxides by 0.46 eV on average (at worst 1.13 too low). A larger region or more virtual orbitals moved it by up to 0.03 eV in five simple closed-shell hops.", "barrier_eV": 0.8, "each_run_with_its_scf_and_rpa": ["48.1 minutes on 32 vCPUs, with 39 GiB", "49.2 minutes on 32 vCPUs, with 40 GiB"]}], "warnings_in_those_runs": {"correlation_precision": "With these settings, the correlated method runs partly below double precision."}, "structures": {"about": "r²SCAN's places in the smaller cell, in Å, of the atoms near the change, at the minimum and then at the saddle, where like atoms are paired by nearness. The saddle needn't lie beside the minimum, so the arrows needn't show a single hop, and an atom's periodic image may be nearer to the guest than the place that is shown. A star marks CCSD(T)'s region.", "unit_cell_ang": [[5.518, 0.0, 0.0], [0.0, 5.518, 0.0], [0.0, 0.0, 7.827]], "supercell_ang": [[-11.036, 0.0, 0.0], [0.0, 11.036, 0.0], [5.518, -5.518, -7.827]], "atoms": ["Li* 0.00 0.00 0.00 → 0.76 -0.74 -0.79", "O* 1.34 -1.34 -0.01 → 1.62 -1.58 0.36", "O* -1.34 -1.33 0.08 → -1.13 -1.11 -0.04", "O* 1.33 1.34 -0.15 → 1.14 1.16 -0.05", "O* -1.34 1.34 -0.12 → -1.56 1.59 -0.12", "O* -0.05 -2.65 -2.00 → 0.19 -2.42 -1.93", "O* 2.80 -0.07 -2.01 → 2.46 -0.17 -1.93", "Sr* -0.04 0.04 -2.34 → -0.33 0.34 -2.29", "Sr -0.03 0.05 2.37 → -0.01 0.03 2.05", "Ti 2.73 0.05 0.06 → 2.84 0.05 0.14", "Ti -0.04 -2.73 0.06 → -0.04 -2.82 0.14", "Ti -2.80 0.05 0.06 → -2.74 0.03 0.05", "Ti -0.04 2.80 0.06 → -0.04 2.74 0.05", "Sr 2.71 -2.71 -1.92 → 2.76 -2.75 -1.87", "O 0.02 2.63 1.94 → -0.07 2.72 1.95"]}, "run_times": ["r²SCAN single point, in the DFT code, 2 runs (81 atoms): 10 to 13 s each on 16 vCPUs (AMD EPYC).", "HSE06 single point, in the DFT code, 2 runs (81 atoms): 50 to 51 s each on 16 vCPUs (AMD EPYC).", "RPA+ single point on r²SCAN's orbitals, in the DFT code, 2 runs (81 atoms): 1,108 to 1,246 s each on 32 vCPUs (AMD EPYC).", "RPA+ single point on HSE06's orbitals, in the DFT code, 2 runs (81 atoms): 1,211 to 1,362 s each on 32 vCPUs (AMD EPYC).", "CCSD(T) within RPA+ single point on HSE06's orbitals, in the DFT code, 2 runs (81 atoms): 2,886 to 2,953 s each on 32 vCPUs (AMD EPYC)."]}